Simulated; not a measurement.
{"material": "amorphous Hf₅₃Al₁₉Nb₁₇Zr₁₁ oxide", "family": "optical oxide films and glasses", "design": {"base": "Hf", "second": "Al", "second_percent": 19, "third": "Nb", "third_percent": 17, "fourth": "Zr", "fourth_percent": 11}, "nominal_atomic_percent": {"Al": 6.35, "Hf": 17.73, "Nb": 5.69, "O": 66.56, "Zr": 3.68}, "method": "One cell of this glass, which learned potentials quenched from the melt and DFT then relaxed. One cell's values scatter about the glass's. Springs kept the hot anions from pairing. So fast a quench leaves more disorder than a real glass has, and the composition may really crystallise or unmix. VASP then calculated the cells in r²SCAN+rVV10 at one k-point, without spin. A cell counts as relaxed if no force is over 0.15 eV/Å. A learned potential proposes how the ions follow a strain or a field, and directions in which it slides are pinned. That can leave one cell's modulus a fifth too high. The moduli are Voigt's averages, an upper bound. Neighbours are counted within 1.32 times the cation's usual distance to its three nearest anions, and their means are over the cations. The mean bond length averages each kind of bond's median. The formation energy is from the elements' crystals and molecules, whose runs had their own cutoff and k-meshes, with no correction. The electrons' responses are plain r²SCAN's. The spectrum is of independent electrons on a finer mesh, with the empty bands raised by HSE06's shift. Tauc's line is fitted where α is 30,000 to 200,000 per cm, and no gap is given where it ends well below the cells' lowest transitions. The index is at 633 nm, from ε∞ in a finite field, with that spectrum's dispersion.", "check_against_measurements": {"summary": "Against measurements on dense films and bulk glasses of oxides and oxynitrides, this method's mean error, and its root-mean-square error in a change, were: density 1% low and 5% (45 cases); Young's modulus 18% low and 21% (29 cases); index 1% high and 3% (34 cases); dielectric constant κ 3% low and 37% (76 cases); Tauc gap 13% low and 23% (31 cases, and 1 with no value). Over amorphous materials of all sorts, they were 1% high and 2% for 50 bond lengths, and 1% high and 13% for 53 coordination numbers. No formation energy or thermal conductivity was compared.", "properties": {"density": {"bar": "met", "least_change_taken_as_resolved": "12%"}, "Young's modulus": {"bar": "missed, with an error in a change of 21% (23% among films), against a bar of 11% and 64% for predicting no change", "least_change_taken_as_resolved": "26%"}, "refractive index": {"bar": "missed, with an error in a change of 4.1% among films, against a bar of 3.5% and 19% for predicting no change", "least_change_taken_as_resolved": "7%"}, "dielectric constant κ": {"bar": "missed, with an error in a change of 37% (45% among films), against a bar of 15% and 90% for predicting no change", "least_change_taken_as_resolved": "57%"}, "Tauc gap": {"bar": "missed, with an error in a change of 23%, against a bar of 9% and 39% for predicting no change", "least_change_taken_as_resolved": "26%"}, "mean bond length": {"bar": "missed, with an error in a change of 2.7% among films, against a bar of 2% and 22% for predicting no change", "least_change_taken_as_resolved": "4%"}, "mean coordination number": {"bar": "missed, with an error in a change of 13% (15% among films), against a bar of 10% and 69% for predicting no change", "least_change_taken_as_resolved": "17%"}}}, "atoms_in_the_cell": {"Al": 6, "Hf": 18, "Nb": 6, "O": 66, "Zr": 3}, "density_g_per_cm3": 7.207, "youngs_modulus_gpa": 118.072, "mean_coordination": 6.121, "mean_bond_length_angstrom": 2.044, "formation_energy_ev_per_atom": -3.467, "static_dielectric_constant": 17.884, "refractive_index": 2.074, "tauc_gap_ev": 4.653, "bulk_modulus_gpa": 135.488, "shear_modulus_gpa": 43.577, "electronic_dielectric_constant": 4.159, "hse06_gap_between_levels_at_gamma_ev": 4.214, "failures": [], "structure_from_the_learned_potential": {"cubic_cell_side_angstrom": 10.681, "positions_angstrom": {"Al": [[3.256, 3.032, 6.775], [8.033, 0.532, 5.936], [4.307, 5.595, 5.54], [2.996, 5.577, 10.599], [0.613, 7.496, 1.992], [1.767, 6.996, 4.802]], "Hf": [[5.371, 3.326, 0.687], [4.918, 2.857, 4.039], [1.276, 3.677, 4.588], [0.191, 10.475, 0.359], [0.54, 7.355, 9.562], [5.78, 1.785, 7.673], [8.074, 9.68, 9.269], [8.169, 2.242, 9.912], [5.782, 0.258, 1.517], [2.768, 10.646, 8.49], [7.682, 3.923, 5.498], [5.637, 5.005, 8.487], [3.874, 7.918, 2.518], [3.547, 7.634, 7.888], [6.364, 6.004, 3.109], [8.356, 3.311, 2.414], [5.549, 8.249, 10.551], [2.411, 2.001, 1.221]], "Nb": [[9.319, 5.265, 8.038], [4.593, 10.388, 5.106], [0.197, 0.776, 3.471], [0.143, 4.199, 0.644], [8.561, 9.157, 3.394], [6.944, 7.821, 6.12]], "O": [[7.159, 9.645, 2.355], [6.357, 10.175, 10.427], [7.923, 6.055, 6.219], [4.534, 6.55, 3.882], [9.844, 7.496, 3.03], [5.796, 7.236, 1.68], [8.611, 0.069, 4.363], [6.375, 3.554, 7.015], [0.511, 2.308, 0.435], [0.842, 8.568, 0.589], [3.271, 4.094, 4.902], [1.665, 8.662, 8.084], [4.04, 9.166, 9.171], [0.585, 6.19, 0.803], [9.506, 1.72, 2.584], [9.935, 7.05, 7.912], [4.477, 9.444, 1.345], [7.299, 0.921, 8.577], [6.245, 3.086, 9.454], [5.777, 4.686, 4.762], [1.064, 0.504, 7.458], [5.408, 6.7, 6.659], [0.753, 5.568, 4.437], [7.024, 2.705, 3.948], [10.626, 2.182, 4.909], [4.188, 1.849, 5.704], [5.925, 9.006, 5.048], [3.714, 9.846, 6.699], [3.765, 1.781, 8.153], [8.881, 3.769, 0.431], [3.364, 6.939, 0.895], [7.151, 8.839, 7.592], [10.424, 4.143, 2.426], [4.056, 4.55, 7.265], [7.652, 5.318, 8.778], [9.051, 0.533, 10.448], [10.119, 9.212, 9.338], [9.268, 0.027, 7.113], [6.995, 2.012, 1.117], [9.949, 9.915, 2.283], [8.852, 8.491, 5.546], [1.752, 2.307, 3.185], [1.951, 0.446, 10.225], [5.078, 0.876, 3.441], [8.461, 2.203, 6.171], [1.439, 0.304, 2.002], [2.981, 6.776, 6.019], [9.719, 4.478, 6.291], [8.365, 4.931, 3.791], [4.482, 4.679, 10.171], [0.441, 7.69, 5.636], [7.542, 7.367, 3.979], [6.305, 0.553, 6.161], [1.935, 7.554, 3.144], [7.496, 8.021, 10.134], [0.542, 10.27, 4.906], [5.056, 6.867, 9.097], [3.558, 9.436, 3.975], [2.361, 6.453, 9.137], [6.601, 4.484, 1.814], [9.471, 3.019, 8.533], [10.583, 5.211, 9.454], [1.516, 3.157, 6.627], [4.339, 1.533, 0.573], [4.095, 3.308, 2.298], [2.173, 4.093, 0.528]], "Zr": [[0.081, 9.353, 6.742], [10.403, 2.037, 6.986], [9.529, 6.517, 4.842]]}}, "structure_relaxed_by_dft": {"cubic_cell_side_angstrom": 10.663, "positions_angstrom": {"Al": [[3.234, 3.022, 6.779], [8.014, 0.525, 5.931], [4.299, 5.579, 5.532], [2.993, 5.562, 10.581], [0.611, 7.488, 1.984], [1.776, 6.996, 4.793]], "Hf": [[5.359, 3.324, 0.672], [4.896, 2.861, 4.031], [1.261, 3.672, 4.569], [0.185, 10.468, 0.373], [0.556, 7.342, 9.553], [5.758, 1.779, 7.657], [8.07, 9.669, 9.246], [8.148, 2.238, 9.879], [5.766, 0.267, 1.509], [2.756, 10.628, 8.491], [7.67, 3.913, 5.488], [5.629, 4.997, 8.458], [3.873, 7.907, 2.513], [3.55, 7.611, 7.885], [6.356, 5.984, 3.103], [8.341, 3.301, 2.403], [5.541, 8.235, 10.537], [2.402, 1.987, 1.223]], "Nb": [[9.304, 5.266, 8.005], [4.572, 10.389, 5.101], [0.187, 0.772, 3.486], [0.139, 4.198, 0.63], [8.542, 9.136, 3.396], [6.922, 7.805, 6.104]], "O": [[7.128, 9.635, 2.38], [6.362, 10.159, 10.416], [7.927, 6.028, 6.206], [4.531, 6.538, 3.882], [9.815, 7.469, 3.006], [5.799, 7.237, 1.69], [8.623, 0.073, 4.364], [6.355, 3.54, 6.984], [0.507, 2.299, 0.439], [0.84, 8.556, 0.586], [3.263, 4.097, 4.885], [1.677, 8.639, 8.095], [4.045, 9.155, 9.156], [0.607, 6.175, 0.804], [9.492, 1.708, 2.562], [9.942, 7.053, 7.878], [4.47, 9.434, 1.343], [7.273, 0.909, 8.555], [6.23, 3.081, 9.416], [5.77, 4.678, 4.755], [1.058, 0.485, 7.458], [5.412, 6.651, 6.656], [0.762, 5.571, 4.435], [7.005, 2.694, 3.933], [10.58, 2.203, 4.896], [4.163, 1.852, 5.697], [5.905, 8.986, 5.041], [3.706, 9.851, 6.701], [3.743, 1.786, 8.151], [8.868, 3.756, 0.424], [3.378, 6.933, 0.877], [7.127, 8.815, 7.583], [10.415, 4.135, 2.427], [4.039, 4.543, 7.247], [7.639, 5.306, 8.754], [9.038, 0.54, 10.42], [10.115, 9.201, 9.3], [9.229, 0.013, 7.12], [6.987, 2.015, 1.094], [9.928, 9.88, 2.277], [8.832, 8.471, 5.546], [1.761, 2.283, 3.202], [1.955, 0.457, 10.229], [5.051, 0.881, 3.435], [8.439, 2.192, 6.171], [1.431, 0.296, 2.006], [2.985, 6.777, 6.014], [9.711, 4.458, 6.265], [8.347, 4.921, 3.775], [4.477, 4.679, 10.146], [0.452, 7.706, 5.606], [7.529, 7.353, 3.983], [6.285, 0.553, 6.131], [1.935, 7.539, 3.131], [7.501, 8.006, 10.125], [0.531, 10.27, 4.928], [5.061, 6.857, 9.079], [3.547, 9.409, 3.981], [2.364, 6.422, 9.12], [6.589, 4.48, 1.795], [9.459, 3.025, 8.513], [10.56, 5.217, 9.434], [1.502, 3.139, 6.61], [4.332, 1.532, 0.568], [4.089, 3.309, 2.284], [2.169, 4.076, 0.513]], "Zr": [[0.067, 9.312, 6.779], [10.385, 2.025, 6.969], [9.522, 6.505, 4.827]]}}, "run_times": ["melt and quench on the learned potential PET-MAD-S 1.6 (with VASP's single points, to correct its pressure), 6 runs (99 to 102 atoms): 5,759 to 7,517 s each on 4 vCPUs (AMD EPYC).", "r²SCAN+rVV10 relaxation in VASP, 6 runs (99 to 102 atoms): 365 to 581 s each on 16 vCPUs (AMD EPYC, Intel Xeon).", "r²SCAN response to a field in VASP, 4 runs (99 to 102 atoms): 1,150 to 2,118 s each on 16 vCPUs (AMD EPYC, Intel Xeon).", "r²SCAN+rVV10 force constants in VASP, 4 runs (99 to 102 atoms): 498 to 808 s each on 16 vCPUs (AMD EPYC, Intel Xeon).", "r²SCAN+rVV10 elastic constants in VASP, 6 runs (99 to 102 atoms): 853 to 1,194 s each on 16 vCPUs (AMD EPYC, Intel Xeon).", "HSE06 levels in VASP, 4 runs (99 to 102 atoms): 203 to 302 s each on 16 vCPUs (AMD EPYC, Intel Xeon).", "r²SCAN optical spectrum in VASP, 4 runs (99 to 102 atoms): 510 to 1,114 s each on 16 vCPUs (AMD EPYC, Intel Xeon)."]}